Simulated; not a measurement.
{"formula": "Bi2SbTe", "space_group": "R-3m", "property": "plasma frequency and Fermi velocity", "method": {"name": "r²SCAN+rVV10", "program": "The DFT code and BoltzTraP2 26.3.1", "known_error": "In our tests on 28 metals, its plasma frequencies missed the measured ones by 13% in the median and were mostly too high, most of all in the magnets Fe and FeSn, at 1.7 and 2.6 times the measured."}, "notes": ["BoltzTraP2 interpolated the bands from 1248 irreducible k-points. The sums over the Fermi surface are at 300 K, without spin–orbit coupling. The plasma frequency is Drude's, unscreened. All electrons are taken to have one mean free path λ, which isn't calculated. Correlations that make electrons heavier are left out."], "structure": {"cell": {"a": 4.467, "c": 22.453}, "sites": [["Bi", "6c", 0, 0, 0.2535], ["Sb", "3a", 0, 0, 0], ["Te", "3b", 0, 0, 0.5]], "relaxed_in": "r²SCAN+rVV10", "starting_structure": "a calculated one from the Alexandria database"}, "values": {"plasma_frequency_eV": 8.48, "rms_fermi_velocity_1e5_m_per_s": 11.6, "resistivity_times_mean_free_path_1e-16_ohm_m2": 8.42, "lowest_plasma_frequency_eV": 8.33, "highest_plasma_frequency_eV": 8.78, "resistivity_times_mean_free_path_along_best_axis_1e-16_ohm_m2": 8.02, "resistivity_times_mean_free_path_along_worst_axis_1e-16_ohm_m2": 8.63}, "ground_state": {"method": "r²SCAN+rVV10", "program": "dft", "energy_above_hull_meV_per_atom": 84, "magnetic_order": "none"}, "notes_on_the_results": {"notes": ["The plasma frequency is 8.33 eV in the ab plane and 8.78 along c, with a root mean square of 8.48. On their own k-mesh, these sums have 0.66 states per eV and atom at the Fermi level.", "The resistivity times λ is 8.63 × 10⁻¹⁶ Ω m² in the ab plane and 8.02 along c, with a harmonic mean of 8.42."]}, "run_times": {"this_property": ["r²SCAN+rVV10 single point with band energies, 2 runs (4 atoms, 392 k-points): 11 s (bands at 88 k-points) and 22 s (bands at 169 k-points) on 4 vCPUs (AMD EPYC).", "r²SCAN+rVV10 single point with band energies, 5 runs (4 atoms, 392 k-points): from 8 s (bands at 320 k-points) to 16 s (bands at 1,248 k-points) on 16 vCPUs (AMD EPYC), summing to 56 s.", "BoltzTraP2, band interpolation and Boltzmann transport, 4 runs (4 atoms, 3 bands): from 9 s (88 irreducible k-points) to 15 s (1,248 irreducible k-points) on 4 vCPUs (AMD EPYC), summing to 45 s.", "Together these used 20 vCPU-minutes."]}}